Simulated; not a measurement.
{"formula": "La2HfN2Se2", "space_group": "I4/mmm", "property": "infrared spectrum", "method": {"name": "r²SCAN, from the harmonic vibrations at Γ and the Born charges", "program": "dft", "known_error": "In our tests of r²SCAN on 200 measured infrared and Raman lines of 41 crystals, half of the frequencies were within 1.6% and nine in ten within 7%, soft ones worst, but no intensity was compared with a measurement."}, "notes": ["By symmetry, the optical modes are 2A1g + 2Eg, seen in Raman spectra alone; 3A2u + 4Eu, seen in infrared spectra alone; and B2u, seen in neither.", "Only a few kinds of bond are examined in naming a mode's motion, so it may also stretch others.", "The lines are at their harmonic, transverse frequencies. Stability away from Γ wasn't calculated. Intensities are areas, averaged over directions and for a mole of the formula as it's written. A relative one has the largest as 100, and is null where symmetry forbids the line. Brackets give the direction of the field that is absorbed. Only the main shares of the kinetic energy are given.", "The values leave out spin–orbit coupling.", "The remaining notes are on the crystal's structure and ground state.", "The gap in r²SCAN is typically 20 to 30% too narrow, by our tests.", "With spin–orbit coupling a gap in r²SCAN is usually too narrow, so it needn't be nearer the real one than the gap without."], "caution": "Some of these results are doubtful; see the notes after them.", "structure": {"cell": {"a": 4.275, "c": 15.422}, "sites": [["La", "4e", 0, 0, 0.3867], ["Hf", "2a", 0, 0, 0], ["N", "4c", 0, 0.5, 0], ["Se", "4e", 0, 0, 0.1772]], "relaxed_in": "r²SCAN", "starting_structure": "a calculated one from the Alexandria database"}, "values": {"infrared_active_lines": 7, "strongest_line_cm-1": 33, "its_intensity_km_per_mol": 5215, "total_intensity_km_per_mol": 11321, "highest_polar_longitudinal_frequency_cm-1": 625, "lines": [{"frequency_cm-1": 33, "symmetry": "Eu (⊥ c)", "relative_intensity": 100, "raman_active": false, "kinetic_energy": "N 89%"}, {"frequency_cm-1": 80, "symmetry": "Eg", "relative_intensity": null, "raman_active": true, "kinetic_energy": "La 77%, Se 23%"}, {"frequency_cm-1": 89, "symmetry": "B2u", "relative_intensity": null, "raman_active": false, "kinetic_energy": "N 100%"}, {"frequency_cm-1": 101, "symmetry": "A2u (∥ c)", "relative_intensity": 8, "raman_active": false, "kinetic_energy": "La 57%, Hf 21%, Se 19%"}, {"frequency_cm-1": 109, "symmetry": "Eu (⊥ c)", "relative_intensity": 17, "raman_active": false, "kinetic_energy": "Se 67%, Hf 30%"}, {"frequency_cm-1": 132, "symmetry": "Eg", "relative_intensity": null, "raman_active": true, "kinetic_energy": "Se 77%, La 23%"}, {"frequency_cm-1": 147, "symmetry": "A2u (∥ c)", "relative_intensity": 12, "raman_active": false, "kinetic_energy": "Hf 50%, Se 48%"}, {"frequency_cm-1": 148, "symmetry": "Eu (⊥ c)", "relative_intensity": 3, "raman_active": false, "kinetic_energy": "La 43%, Hf 41%"}, {"frequency_cm-1": 158, "symmetry": "A1g", "relative_intensity": null, "raman_active": true, "kinetic_energy": "La 93%"}, {"frequency_cm-1": 199, "symmetry": "A1g", "relative_intensity": null, "raman_active": true, "kinetic_energy": "Se 93%"}, {"frequency_cm-1": 344, "symmetry": "A2u (∥ c)", "relative_intensity": 20, "raman_active": false, "kinetic_energy": "N 90%"}, {"frequency_cm-1": 547, "symmetry": "Eu (⊥ c)", "relative_intensity": 58, "raman_active": false, "kinetic_energy": "N 99%", "motion": "stretches Hf–N"}]}, "ground_state": {"method": "r²SCAN", "program": "dft", "energy_above_hull_meV_per_atom": 29, "magnetic_order": "none"}, "notes_on_the_results": {"notes": ["The Born charges, as means over directions and each element's atoms, are 4.16 for La, 6.21 for Hf, −4.56 for N and −2.71 for Se. A line's dipole needn't follow from the mean Born charges, since their principal values run from 4.83 to 6.90 for Hf and from −6.31 to −3.22 for N.", "The polar mode at 33 cm⁻¹ is so soft that a small error in the forces would move it far."]}, "run_times": {"this_property": ["r²SCAN DFPT Γ-point phonons, permittivity and Born charges with their ground state (7 atoms, 200 k-points, further k-points of its own for the field's response): 34 s on 16 vCPUs (AMD EPYC).", "r²SCAN DFPT Γ-point phonons with their ground state (7 atoms, 800 k-points): 63 s on 16 vCPUs (AMD EPYC).", "Together these used 26 vCPU-minutes."]}}